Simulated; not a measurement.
{"formula": "CsLiFe2I8", "space_group": "P-3", "property": "altermagnetism and spin splitting", "method": {"name": "r²SCAN+U+rVV10 (U = 2.5 eV on Fe)", "program": "dft", "known_error": "Its classing of a given order agreed with a second analysis for all 137 antiferromagnets in our tests, so it is as sure as the calculated order and structure."}, "notes": ["These values belong to the calculated collinear order, which may well not be the real one, and another order would have others.", "The values leave out spin–orbit coupling.", "The remaining notes are on the crystal's structure and ground state.", "In our tests on five chlorides and bromides, the gap in r²SCAN with a U was up to 1.5 eV too narrow.", "With spin–orbit coupling a gap in r²SCAN+U+rVV10 is usually too narrow, so it needn't be nearer the real one than the gap without.", "r²SCAN+U+rVV10 can choose the wrong magnetic order, or give one to a crystal that really has none."], "caution": "The crystal's structure or ground state is in some doubt; see the notes after the results.", "structure": {"cell": {"a": 7.228, "c": 10.267}, "sites": [["Cs", "1a", 0, 0, 0], ["Li", "1b", 0, 0, 0.5], ["Fe", "2d", "1/3", "2/3", 0.2529], ["I", "2d", "1/3", "2/3", 0.0043], ["I", "6g", -0.0048, 0.3288, 0.3286]], "relaxed_in": "r²SCAN+U+rVV10 (U = 2.5 eV on Fe)", "starting_structure": "a calculated one from the Alexandria database"}, "values": {"is_altermagnet": false, "largest_spin_moment_within_a_sphere_μB": 3.82}, "ground_state": {"method": "r²SCAN+U+rVV10", "program": "dft", "energy_above_hull_meV_per_atom": 42, "magnetic_order": "antiferromagnetic"}, "notes_on_the_results": {"notes": ["In the calculated order, spins are opposed in 2/3 of the Fe–Fe pairs at 6.57 Å and in 2/3 at 6.66 Å. The real crystal's pattern can be another.", "It isn't an altermagnet, since a translation takes one spin's atoms to the other's, which makes the two spins' bands the same at every k-point. None of the orders that were searched is one.", "The remaining notes are on the crystal's structure and ground state.", "The ground state's band edges weren't searched for again with spin–orbit coupling, so its gap with that may be too wide."]}}